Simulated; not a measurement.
{"formula": "ZnSn2O5", "space_group": "Cmcm", "property": "self-trapping of a carrier as a small polaron", "of": {"carrier": "electron"}, "method": {"name": "r²SCAN supercell at one k-point, searched from several distortions in PBEsol, with the carrier's self-interaction avoided by taking its energy from an orbital of the distorted, neutral cell and its forces from a run with a twentieth of it", "program": "VASP 6.6.1, with our DFT code for the permittivities", "known_error": "In 34 cases in oxides and halides, of which only three were free holes, it agreed with measurement on whether a carrier traps itself."}, "notes": ["A starting distortion around a single atom was calculated for Sn, and for no other element.", "Only a few of the crystal's bonds and sites were distorted, so a trap elsewhere isn't ruled out.", "The values leave out spin–orbit coupling.", "The remaining notes are on the crystal's structure and ground state.", "The gap of an oxide of Zn, Cd, In or tetravalent Sn in r²SCAN is often half the real one."], "structure": {"cell": {"a": 3.937, "b": 10.326, "c": 10.28}, "sites": [["Zn", "4c", 0, 0.1823, 0.25], ["Sn", "8f", 0, 0.1368, 0.567], ["O", "4c", 0, 0.7752, 0.25], ["O", "8f", 0, 0.0513, 0.1135], ["O", "8f", 0, 0.3076, 0.06]], "relaxed_in": "r²SCAN", "starting_structure": "a calculated one from the Alexandria database"}, "values": {"trapping_energy_eV": 0.0}, "ground_state": {"method": "r²SCAN", "program": "our DFT code", "energy_above_hull_meV_per_atom": 85, "magnetic_order": "none"}, "notes_on_the_results": {"notes": ["The supercell has 80 atoms, and its images lie 10.3 Å apart. In that cell, at one mean-value k-point, away from Γ, VASP relaxed two starting distortions with PBEsol, in which none bound the electron, and then the likeliest of them with r²SCAN. In r²SCAN, at that k-point, the undistorted cell's lowest empty orbital is 48% on O, 44% on Sn and 8% on Zn, counting only what lies within spheres about the atoms, which would miss much of it if it is s-like.", "No self-trapped electron was found. From the likeliest starting structure it spread too far to count as localised in both functionals, even when the forces that it exerts on the atoms were artificially increased. So the trapping energy is given as 0. A large polaron, wider than the cell, isn't ruled out."]}, "run_times": {"this_property": ["Our DFT code, r²SCAN single point (16 atoms, 48 k-points): 11 s on 4 vCPUs (Intel Xeon Platinum 8259CL).", "Our DFT code, r²SCAN DFPT Γ-point phonons, permittivity and Born charges with their ground state (16 atoms, 80 k-points, further k-points of its own for the field's response): 6.0 min on 4 vCPUs (Intel Xeon Platinum 8488C).", "pydefect, finite-size charge corrections: 3 s on 4 vCPUs (AMD EPYC)."]}}